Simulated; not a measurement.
{"formula": "TiO2", "space_group": "I4_1/amd", "property": "band gap under pressure", "method": {"name": "r²SCAN, from cells of slightly less and more volume with the shape and atoms relaxed, at 0 K", "program": "dft", "known_error": "In our tests of r²SCAN on nine mostly stiff crystals without moments, the gap's dE/d ln V was on average 1.0 eV from the measured one and its dE/dP 7 meV per GPa, though a soft crystal's error per GPa can be many times that."}, "notes": ["The remaining notes are on the crystal's structure and ground state.", "The gap in r²SCAN is typically 20 to 30% too narrow, by our tests."], "caution": "Some of these results are doubtful; see the notes after them.", "structure": {"origin_choice": 2, "cell": {"a": 3.778, "c": 9.584}, "sites": [["Ti", "4a", 0, 0.75, 0.125], ["O", "8e", 0, 0.25, 0.0823]], "relaxed_in": "r²SCAN", "starting_structure": "a measured one from the Crystallography Open Database"}, "values": {"gap_slope_with_pressure_meV_per_GPa": -3.4, "gap_slope_with_log_volume_eV": 0.65, "least_direct_gap_slope_with_log_volume_eV": -1.49, "hydrostatic_bulk_modulus_GPa": 190}, "measured": ["The measured bulk modulus is 179 GPa, at room temperature, by x-ray diffraction under pressure, on a single crystal (Arlt et al., Physical Review B, 2000).", "Crystals usually soften as they warm, so a modulus that is measured at room temperature tends to lie below the true one at 0 K.", "Measured: bulk modulus 190 GPa (anatase, 298 K, isothermal).", "Measured: bulk modulus 179 GPa (anatase, isothermal, high-pressure compression).", "Measured: bulk modulus 179 GPa (anatase, K' refined as 4.5, high-pressure X-ray diffraction).", "Measured on TiO2 (rutile, P42/mnm): pressure slope of the gap 11.7 meV/GPa (298 K, direct forbidden edge).", "Measured on TiO2 (rutile, P42/mnm): pressure slope of the gap 11.9 meV/GPa (298 K, indirect edge, wavelength-modulated absorption)."], "ground_state": {"method": "r²SCAN", "program": "dft", "energy_above_hull_meV_per_atom": 0, "band_gap_eV": 2.53, "magnetic_order": "none"}, "notes_on_the_results": {"notes": ["With 2% less and more volume (steps of 0.02 in ln V), and the shape and atoms relaxed, the pressure changes by +3.89 and −3.70 GPa, which is a bulk modulus of 190 GPa. Each 1% of volume changes a by 0.17% and c by 0.66%.", "The r²SCAN gap changes by −15 meV when squeezed and by +11 meV when stretched, so dE/d ln V is 0.65 eV and dE/dP is −3.4 meV per GPa.", "The least direct gap changes by +28 meV when squeezed and by −31 meV when stretched, so its dE/d ln V is −1.49 eV and its dE/dP is 7.8 meV per GPa.", "A slope of under 1 eV in the volume is within the method's error, so even its sign is unsure."]}, "run_times": {"this_property": ["r²SCAN relaxation in a fixed cell, 7 runs (6 atoms, 576 k-points): from 9 s (1 step) to 20 s (4 steps) on 4 vCPUs, summing to 99 s.", "r²SCAN single point with band energies, 3 runs (6 atoms, 147 k-points): from 3 s (bands at 37 k-points) to 4 s (bands at 53 k-points) on 4 vCPUs (AMD EPYC), summing to 11 s.", "Together these used 7.3 vCPU-minutes."]}}